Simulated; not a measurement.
{"formula": "Cs2AgU3Se8", "space_group": "Cm", "property": "orbital make-up of the electronic states", "method": {"name": "r²SCAN+rVV10, with Löwdin's projections of the states", "program": "our DFT code", "known_error": "In our tests on 61 crystals, our DFT code and VASP agreed within 0.05 eV on a centre and 1 point on a share nine times in ten, but another choice of orbitals often changes a share by 10 to 60% of itself, and typically moves a centre by 0.1 eV, or by 0.3 for an early metal's d and 0.7 for a metal's p."}, "notes": ["Our DFT code projects the states on free atoms' orbitals, made orthogonal by Löwdin's method, and our own script averages over energy, so counts and shares are approximate.", "A shell's centre is the mean energy of the middle 80% of its filled states, over all its element's atoms, and its marks are the means around their 10% and 90% points. Its count includes its share of the bonds, so a formally empty shell has one too.", "Energies are from the Fermi level, and states are counted down to −12 eV, or −17 for Cs 5p, U 6d and Se 4p. A shell may have gaps between its marks, so its centre is a mean and needn't be a level. Weight in a distant band can pull a mark far out, and the centre too.", "In reality the 5f states of U are much changed by spin–orbit coupling and by correlation, which are left out, so their figures are only a rough guide.", "Densities of states are of both spins, and are converged to about 5%, except beside narrow peaks and in dips. Those at the Fermi level are averaged over about 0.1 eV, so beside a steep edge they take in its tail.", "The empty d shell of Cs isn't projected on, though those of Ca, Sr and Ba are. So the other atoms' figures take in part of that weight, and can read up to about a fifth higher than they would beside one of those three.", "The rest of the states lies in shells that aren't named, such as most elements' outer s, or in no orbital, as between the atoms. Most metals' empty p shells aren't projected on, so their neighbours' counts and shares take in part of that weight.", "The d shell of U is wide enough to take in part of the neighbours' states, so its weight in the filled states and at the Fermi level can be too high.", "These states are calculated without spin–orbit coupling, which would split Cs 5p and Se 4p.", "The remaining notes are on the crystal's structure and ground state.", "A partly filled 5f shell has several states in r²SCAN, and a calculation can end in one that is up to 0.1 eV per atom above the lowest, with another gap and another ranking of the magnetic orders. An order of the 5f electrons can distort a crystal far more here than it really does: in our tests it strained a cubic one by 3.5%.", "The ground state's moments on uranium are the spins alone, without the orbital moments that spin–orbit coupling brings. The real moments on uranium, and their order, may be quite different, or they may vanish.", "r²SCAN puts the filled 5f levels of uranium too high and the empty ones too low, which can close a gap, and then makes its magnetic order unreliable.", "r²SCAN+rVV10 can give a metal moments that are too large, or that the real one lacks, and can choose the wrong order."], "caution": "Some of these results are doubtful; see the notes after them.", "structure": {"cell": {"a": 14.502, "b": 8.124, "c": 8.8, "beta": 105.48}, "sites": [["Cs", "2a", 0, 0, 0], ["Cs", "2a", 0.3361, 0, 0.0105], ["Ag", "2a", 0.4612, 0, 0.5313], ["U", "2a", 0.9185, 0, 0.4932], ["U", "4b", 0.1713, 0.2526, 0.5015], ["Se", "2a", 0.1176, 0, 0.6844], ["Se", "2a", 0.212, 0, 0.3198], ["Se", "2a", 0.6434, 0, 0.7036], ["Se", "2a", 0.721, 0, 0.3115], ["Se", "4b", 0.3638, 0.2485, 0.6717], ["Se", "4b", 0.4811, 0.2516, 0.321]], "relaxed_in": "r²SCAN+rVV10", "starting_structure": "a calculated one from the Alexandria database"}, "values": {"filled_shells": {"Cs 5p": {"electrons_per_atom": 6.0, "centre_eV": -8.71, "lower_mark_eV": -8.9, "upper_mark_eV": -8.6}, "Ag 4d": {"electrons_per_atom": 9.8, "centre_eV": -3.47, "lower_mark_eV": -4.0, "upper_mark_eV": -1.7}, "U 6d": {"electrons_per_atom": 2.4, "centre_eV": null, "lower_mark_eV": null, "upper_mark_eV": -1.9}, "U 5f": {"electrons_per_atom": 2.9, "centre_eV": -0.94, "lower_mark_eV": -2.2, "upper_mark_eV": -0.1}, "Se 4p": {"electrons_per_atom": 4.5, "centre_eV": -2.4, "lower_mark_eV": -3.8, "upper_mark_eV": -1.2}}, "mean_states_per_eV_per_atom_in_ranges_from_the_fermi_level": {"−1.5 to 0 eV": 0.64, "−0.3 to 0 eV": 0.48, "0 to 0.3 eV": 0.096, "0 to 1.5 eV": 0.71}, "shares_at_the_fermi_level_percent": {"U 5f": 82, "Se 4p": 10, "U 6d": 5, "the rest": 2}}, "ground_state": {"method": "r²SCAN+rVV10", "program": "our DFT code", "energy_above_hull_meV_per_atom": 76, "magnetic_order": "ferrimagnetic", "kind_of_order_is_decided_in_this_method": false}, "notes_on_the_results": {"notes": ["Part of U 6d lies far down, among the s bands, which pull its lower mark down to −12.5 eV, and can pull its centre too, which comes out at −4.19 eV, so neither is given as a value.", "Averaged over about 0.1 eV, the curve that gives the ranges' means has 0.264 at its own Fermi level, so the figures at the Fermi level depend much on how the states are smeared and sampled.", "Within 1.5 eV of the Fermi level the density of states, per eV and atom and averaged over about 0.1 eV, is highest (2.18) at the upper end of that range. Within 1.5 eV of the Fermi level it is lowest (0.092) at +0.20 eV.", "The remaining notes are on the crystal's structure and ground state.", "The crystal's relaxation moved far from the starting structure.", "The crystal's relaxation began in space group R3m with 14 atoms in the primitive cell, and didn't keep that symmetry.", "The magnetic order is undecided, since a start with parallel spins from this structure ends lower.", "Against the structure on which the magnetic orders were first compared, the lowest one's relaxation strains the crystal by up to 15.7% and shifts atoms by up to 0.92 Å.", "Relaxed from the crystal's structure, a start with parallel spins ends as low or lower, so the magnetic order is in doubt.", "The ground state's bands, in r²SCAN+rVV10, touch or overlap only slightly, and that functional can close a real gap.", "Spin–orbit coupling takes the ground state's density of states at the Fermi level from 0.13 to 0.06 per eV per atom."]}, "run_times": {"this_property": ["Our DFT code, r²SCAN+rVV10 single point with density of states (14 atoms, 5×5×5 k-mesh, 800-point k-mesh for the density of states, spin-polarised): 18 min on 16 vCPUs (Intel Xeon)."]}}